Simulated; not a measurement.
{"formula": "RhPt12In3", "space_group": "P4/mmm", "property": "plasma frequency and Fermi velocity", "method": {"name": "r²SCAN", "program": "The DFT code and BoltzTraP2 26.3.1", "known_error": "In our tests on 28 metals, its plasma frequencies missed the measured ones by 13% in the median and were mostly too high, most of all in the magnets Fe and FeSn, at 1.7 and 2.6 times the measured."}, "notes": ["BoltzTraP2 interpolated the bands from 1309 irreducible k-points. The sums over the Fermi surface are at 300 K, without spin–orbit coupling. The plasma frequency is Drude's, unscreened. All electrons are taken to have one mean free path λ, which isn't calculated. Correlations that make electrons heavier are left out.", "These are the figures of the magnetic order that is given, and can change much with that order.", "The remaining notes are on the crystal's structure and ground state.", "The magnetic orders were compared without spin–orbit coupling, which is strong on Rh, and can change which is lowest.", "r²SCAN can give a metal moments that are too large, or that the real one lacks, and can choose the wrong order."], "caution": "The crystal's structure or ground state is in some doubt; see the notes after the results.", "values": {"plasma_frequency_eV": 3.29, "rms_fermi_velocity_1e5_m_per_s": 2.86, "resistivity_times_mean_free_path_1e-16_ohm_m2": 14.4, "lowest_plasma_frequency_eV": 2.79, "highest_plasma_frequency_eV": 3.51, "resistivity_times_mean_free_path_along_best_axis_1e-16_ohm_m2": 12.8, "resistivity_times_mean_free_path_along_worst_axis_1e-16_ohm_m2": 19.5, "spin_polarisation_of_current_percent": -4}, "structure": {"cell": {"a": 3.997, "c": 15.909}, "sites": [["Rh", "1a", 0, 0, 0], ["Pt", "1c", 0.5, 0.5, 0], ["Pt", "1d", 0.5, 0.5, 0.5], ["Pt", "2h", 0.5, 0.5, 0.246], ["Pt", "4i", 0, 0.5, 0.1198], ["Pt", "4i", 0, 0.5, 0.3733], ["In", "1b", 0, 0, 0.5], ["In", "2g", 0, 0, 0.2478]], "relaxed_in": "r²SCAN", "starting_structure": "a calculated one from the Alexandria database"}, "ground_state": {"method": "r²SCAN", "program": "dft", "energy_above_hull_meV_per_atom": 10, "magnetic_order": "ferromagnetic", "kind_of_order_is_decided_in_this_method": false}, "notes_on_the_results": {"notes": ["The plasma frequency is 3.51 eV in the ab plane and 2.79 along c, with a root mean square of 3.29.", "The resistivity times λ is 12.8 × 10⁻¹⁶ Ω m² in the ab plane and 19.5 along c, with a harmonic mean of 14.4.", "The mean plasma frequency is 2.28 eV for the majority spin and 2.37 eV for the minority spin, which add in squares. In these sums the two spins have 0.39 and 0.42 states per eV and atom, with root-mean-square velocities of 2.86 and 2.87 × 10⁵ m/s. With one relaxation time, the current's spin polarisation is 4%, in favour of the minority spin.", "The remaining notes are on the crystal's structure and ground state.", "The magnetic order is undecided, since the lowest states are too close to rank with confidence."]}, "run_times": {"this_property": ["r²SCAN single point with band energies, 13 runs (16 atoms, 1,152 k-points, spin-polarised): from 43 s (bands at 40 k-points) to 4.7 min (bands at 320 k-points) on 16 vCPUs, summing to 22 min.", "BoltzTraP2, band interpolation and Boltzmann transport, 5 runs (16 atoms): from 6 s (29 bands, 40 irreducible k-points) to 21 s (29 bands, 1,309 irreducible k-points) on 4 vCPUs (AMD EPYC), summing to 53 s.", "Together these used 5.9 vCPU-hours."]}}